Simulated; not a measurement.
{"formula": "W2C", "space_group": "Pbcn", "property": "dilute substitutional solute", "of": {"solute": "Al"}, "method": {"name": "r²SCAN supercell, relaxed in a fixed cell and corrected for its strain", "program": "dft", "known_error": "In pure non-magnetic metals, plain r²SCAN missed 22 measured heats of solution by 0.13 eV on average and up to 0.5, 32 changes of volume by 0.6 Å³ and up to 3.8, with transition metals' the worst, and 18 bindings with a vacancy by 0.07 eV and up to 0.2, and all three heats at saturation were 0.3 to 0.7 eV too high; no compound was checked."}, "notes": ["One atom of Al took the place of one of W or C in a supercell of 48 atoms that repeats every 9.3 Å, and the atoms were relaxed in the fixed cell. Each of two unlike sites was calculated.", "No site between the atoms was calculated. Each relaxation kept its starting symmetry, so a lower form with less would have been missed. Zero-point motion and the entropy of vibrations are left out.", "The values leave out spin–orbit coupling."], "structure": {"cell": {"a": 4.716, "b": 6.079, "c": 5.207}, "sites": [["W", "8d", 0.244, 0.1232, 0.0811], ["C", "4c", 0, 0.3788, 0.25]], "relaxed_in": "r²SCAN", "starting_structure": "a calculated one from the Materials Project"}, "values": {"replaces": "W", "heat_of_solution_from_its_element_eV": 0.29, "chemical_potential_of_the_replaced_atom_for_that_heat_from_its_element_eV": 0.0, "heat_of_solution_at_saturation_eV": 0.62, "change_of_volume_Å3_per_solute_atom": -1.3}, "ground_state": {"method": "r²SCAN", "program": "dft", "energy_above_hull_meV_per_atom": 110, "magnetic_order": "none"}, "notes_on_the_results": {"notes": ["Its heat of solution on W is 0.29 eV, counted from fcc Al (space group Fm-3m). That is for the growth of the host that favours the solute most, with a chemical potential, counted from the element at 0 K, of 0.00 eV for W, in equilibrium with solid WC from the Materials Project. It would be 5.24 eV on C, in the growth that favours each. At saturation the heat on W is 0.62 eV, with chemical potentials, counted from the elements at 0 K, of −0.33 eV for Al and 0.00 eV for W, in equilibrium with solid WC from the Materials Project and solid W₃Al (structure by analogy). That heat depends on how stable solid W₃Al really is, for which only a predicted structure was used. The higher that is, the less dissolves. The host lies 110 meV per atom above its competing phases, which set the chemical potentials. Its own atoms' are on average that much higher, and one element's may be several times that, which would shift the heats.", "Relaxing moves the nearest atoms: 3 C by 0.03 Å inwards on average. By the cell's stress and the host's bulk modulus, each atom of Al would shrink the crystal by 1.3 Å³, or 11% of a mean atom's volume. No moment was put on the solute."]}, "run_times": {"this_property": ["Choice of a supercell: 2 s on 16 vCPUs (AMD EPYC).", "r²SCAN single point, 7 runs: from 10 s (12 atoms, 1,024 k-points) to 3.5 min (48 atoms, 256 k-points) on 16 vCPUs (AMD EPYC), summing to 9.3 min.", "r²SCAN relaxation in a fixed cell, 4 runs (48 atoms, 3×3×3 k-mesh): from 33 s (4 steps) to 58 s (6 steps) on 16 vCPUs (AMD EPYC), summing to 3.0 min.", "Together these used 3.3 vCPU-hours.", "Its runs, timed or not, include those on the perfect crystal, but not any shared ones behind its elements' energies and its competing phases."]}}